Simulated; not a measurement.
{"formula": "FePd12Sn3", "space_group": "P4/mmm", "property": "relaxed structure and formation energy", "method": {"name": "r²SCAN", "program": "dft", "known_error": "On magnetic metals in our tests, it missed measured formation enthalpies by 0.08 eV per atom and volumes by 2% on average. Its competing phases and elements may have used any of our builds. Put on one zero, their energies agreed within 0.13 meV per atom in nine of ten, but about one magnetic run in fifty ended in another state."}, "notes": ["A learned potential took the relaxation's first steps, and DFT finished it. No distortion of lower symmetry was looked for, except any that an order of spins or orbitals brings, so the crystal may be unstable against one.", "The values with spin–orbit coupling rest on a further run, with no atom moved and the spins started along c. All the others leave it out.", "The hull is built from a list of measured and predicted phases of these elements, in the same method. Most of those were relaxed by a learned potential and then loosely by DFT, which in a few left the potential's cell as it was.", "In our tests the cohesive energies of 22 transition metals missed by 0.4 eV per atom on average, and a compound carries its elements' errors in proportion.", "The states at the Fermi level are averaged over about 0.1 eV.", "A label such as Pd1 counts that element's sites, in the structure's order.", "Our list of phases has no other structure of this formula, so none was compared.", "r²SCAN puts the magnetic metals Cr, Fe and Co too low in energy beside many of their compounds, so one that has been made can seem unstable, most of all where that element is among its competing phases. In our tests, the formation energies of CoSb, Co₂P, Zr₂Co, HfCo₂, FeGe, FeSi and Cr₃Si lay about 0.1 to 0.2 eV per atom above measured ones, but those of Pt's alloys with Cr or Fe (CrPt₃, FePt, FePt₃ and Fe₃Pt) lay about as far below. r²SCAN puts grey tin, the reference for Sn, about 0.1 eV per atom too far below white tin, the metal (against the real difference in Mehl et al., arXiv:2010.07168). So a metal's formation energy can be about 0.1 eV too high for each Sn atom, as our fit to measured intermetallics also finds, with a wide scatter. That changes its energy above the hull only where elemental Sn is a competing phase.", "r²SCAN can give a metal moments that are too large, or that the real one lacks, and can choose the wrong order."], "caution": "Some of these results are doubtful; see the notes after them.", "values": {"formation_energy_eV_per_atom": -0.401, "energy_above_hull_meV_per_atom": 14, "cohesive_energy_eV_per_atom": 4.38, "band_gap_eV": 0.0, "states_at_fermi_level_per_eV_per_atom": 0.42, "unenhanced_sommerfeld_coefficient_mJ_per_K2_per_mol_of_atoms": 1.0, "density_g_per_cm3": 11.22, "volume_Å3_per_atom": 15.62, "magnetic_order": "ferromagnetic", "kind_of_order_is_decided_in_this_method": false, "net_moment_μB_per_formula_unit": 4.77, "formation_energy_with_spin_orbit_eV_per_atom": -0.396, "band_gap_with_spin_orbit_eV": 0.0, "states_at_fermi_level_with_spin_orbit_per_eV_per_atom": 0.42, "dimensions_of_bonding": 3, "is_polar": false, "nearest_neighbours_Å": {"Fe–Pd": 2.72, "Pd–Pd": 2.72, "Pd–Sn": 2.81}, "neighbours": {"Fe": "12 Pd (8 at 2.72 and 4 at 2.81 Å) [cuboctahedron]", "Pd1": "8 Pd at 2.72 Å and 4 Fe at 2.81 Å [cuboctahedron]", "Pd2, Pd3 and Pd5": "4 Sn at 2.81 to 2.84 Å and 8 Pd at 2.81 to 2.84 Å [cuboctahedron]", "Pd4": "2 Fe at 2.72 Å, 8 Pd (2 at 2.72, 4 at 2.81 and 2 at 2.84 Å) and 2 Sn at 2.83 Å [cuboctahedron]", "Sn1 and Sn2": "12 Pd at 2.81 to 2.84 Å [cuboctahedron]"}, "shortest_distances_of_other_pairs_Å": {"Fe–Sn": 3.86, "Fe–Fe": 3.98, "Sn–Sn": 3.98}, "lowest_mixture_of_other_formulas": [{"formula": "Pd3Sn", "space_group": "Pm-3m", "share_of_atoms": 0.75, "formation_energy_eV_per_atom": -0.5, "structure_is_from": "the Materials Project"}, {"formula": "Fe2Pd7", "space_group": "Fmmm", "share_of_atoms": 0.188, "formation_energy_eV_per_atom": -0.157, "structure_is_by_analogy": true}, {"formula": "FePd2", "space_group": "I4/mmm", "share_of_atoms": 0.062, "formation_energy_eV_per_atom": -0.161, "structure_is_from": "Alexandria"}], "energy_above_that_mixture_meV_per_atom": 14}, "structure": {"cell": {"a": 3.976, "c": 15.81}, "sites": [["Fe", "1a", 0, 0, 0], ["Pd", "1c", 0.5, 0.5, 0], ["Pd", "1d", 0.5, 0.5, 0.5], ["Pd", "2h", 0.5, 0.5, 0.2457], ["Pd", "4i", 0, 0.5, 0.1173], ["Pd", "4i", 0, 0.5, 0.3725], ["Sn", "1b", 0, 0, 0.5], ["Sn", "2g", 0, 0, 0.2443]], "relaxed_in": "r²SCAN", "before_relaxation": {"source": "a calculated one from the Alexandria database", "space_group": "P4/mmm", "cell": {"a": 4.012, "c": 15.957}, "sites": [["Fe", "1a", 0, 0, 0], ["Pd", "1c", 0.5, 0.5, 0], ["Pd", "1d", 0.5, 0.5, 0.5], ["Pd", "2h", 0.5, 0.5, 0.2459], ["Pd", "4i", 0, 0.5, 0.1173], ["Pd", "4i", 0, 0.5, 0.3725], ["Sn", "1b", 0, 0, 0.5], ["Sn", "2g", 0, 0, 0.2441]]}}, "notes_on_the_results": {"notes": ["The formation energy is relative to ferromagnetic bcc Fe, fcc Pd (ferromagnetic in r²SCAN, unlike the real metal; the moments lower that metal by about 10 meV per Pd atom) and grey Sn.", "The relaxed crystal is itself among the listed phases, one from Alexandria.", "The magnetic order is undecided, since the lowest states are too close to rank with confidence."]}, "run_times": {"relaxation_and_ground_state": ["The learned potential PET-OMat, first guess at the structure, which DFT may not use (16 atoms): 8 s on 4 vCPUs (AMD EPYC).", "r²SCAN single point, 8 runs (spin-polarised): from 28 s (16 atoms, 32 k-points) to 2.5 min (32 atoms, 100 k-points, light settings) on 4 vCPUs (Intel Xeon), summing to 10 min.", "r²SCAN single point, 4 runs (spin-polarised): from 4 s (16 atoms, 864 k-points) to 6 s (32 atoms, 576 k-points) on one H100 GPU, summing to 19 s.", "r²SCAN single point (64 atoms, 64 k-points, spin-polarised, light settings): 1.9 min on 16 vCPUs (AMD EPYC).", "r²SCAN relaxation (16 atoms, 196 k-points, spin-polarised, 5 steps): 75 s on 4 vCPUs (Intel Xeon 6975P-C).", "r²SCAN single point (16 atoms, 243 k-points, light settings): 21 s on 4 vCPUs (Intel Xeon).", "r²SCAN single point (16 atoms, 243 k-points, spin-polarised, light settings): 21 s on 16 vCPUs (Intel Xeon).", "r²SCAN single point with band energies (16 atoms, 1,152 k-points, bands at 111 k-points, spin-polarised): 69 s on 16 vCPUs (Intel Xeon).", "r²SCAN single point with density of states (16 atoms, 98 k-points, 784-point k-mesh for the density of states, spin-polarised): 47 s on 4 vCPUs (Intel Xeon 6975P-C).", "r²SCAN+SOC single point with density of states (16 atoms, 98 k-points, 784-point k-mesh for the density of states): 26 s on one H100 GPU.", "Together these used 1.8 vCPU-hours and 45 s of an H100."]}}